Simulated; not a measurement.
{"formula": "Fr2Ag2ZrTe4", "space_group": "C222", "property": "refractive index and optical absorption", "method": {"name": "r²SCAN+rVV10 by independent particles, moved to HSE06's gap, without excitons, local fields, phonons or spin–orbit coupling", "program": "dft", "known_error": "In our tests on 54 crystals with direct gaps over 1.2 eV, it missed the refractive index measured below the gap by 3% on average, while Abbe numbers were about a quarter too high, and absorption near the edge was often only half the measured."}, "notes": ["If p, d or f levels of Te form a band edge, spin–orbit coupling mixes them, which can brighten a weak or forbidden transition, though not one that parity forbids, and can shrink the spread between polarisations.", "The onsets share the error of HSE06's gap. In our tests on nine compounds of Cu with an early transition metal, HSE06 was usually too wide, by 0.3 eV on average, and in two such oxides of Ag it was within 0.25.", "Coordinates of k are in the reciprocal axes of the conventional cell.", "The remaining notes are on the crystal's structure and ground state.", "Nearly all the compounds of Fr from which the hull is built are copies of like elements' compounds, so a missing competing phase is likelier than usual.", "r²SCAN+rVV10 puts Cu's and Ag's filled d levels too high, so such a compound's gap is typically 0.6 to 1.1 eV too narrow, and can close."], "values": {"refractive_index_at_long_wavelengths": 2.5, "electronic_permittivity": 6.26, "refractive_index_at_589_nm": 2.8, "refractive_index_at_589_nm_by_polarisation": {"along a": 2.84, "along b": 2.77, "along c": 2.8}, "birefringence_at_long_wavelengths": 0.046, "birefringence_at_589_nm": 0.067, "abbe_number": null, "onset_of_direct_absorption_at_1_per_μm_eV": 2.55, "onset_above_band_gap_eV": 0.5, "onset_of_direct_absorption_at_10_per_μm_eV": 2.79, "direct_absorption_at_589_nm_per_μm": 0, "efficiency_of_an_ideal_solar_cell_0.5_μm_thick_by_direct_absorption_percent": 10.3}, "structure": {"cell": {"a": 6.577, "b": 15.437, "c": 6.575}, "sites": [["Fr", "4k", 0.25, 0.25, 0.2611], ["Ag", "2a", 0, 0, 0], ["Ag", "2c", 0.5, 0, 0.5], ["Zr", "2b", 0, 0.5, 0], ["Te", "8l", 0.2428, 0.3965, 0.7586]], "relaxed_in": "r²SCAN+rVV10", "starting_structure": "a guess, made by putting other elements into another crystal's structure, with its cell estimated from like compounds, by learned potentials and a fit to DFT's volumes"}, "ground_state": {"method": "r²SCAN+rVV10", "program": "dft", "energy_above_hull_meV_per_atom": 0, "magnetic_order": "none"}, "notes_on_the_results": {"notes": ["Every transition is moved up by 0.43 eV, which makes the least direct gap 2.35 eV, as in HSE06. The band gap in HSE06 is 2.05 eV, and without phonons nothing is absorbed between the two.", "The transition across r²SCAN+rVV10's least direct gap, at the zone-boundary point k = (0, 0, 0.5), is weak: its Kane energy 2|p|²/m is 0.31 eV, as a mean over polarisations (0.93 along a, 0.00 along b and 0.00 along c). The first transition at that point whose mean Kane energy is 1 eV or more lies 1.07 eV higher.", "Some polarisation reaches 1 per μm at 2.38 eV, and at 2.66 eV all of them do, a spread of 0.27 eV. By axis, it is first reached at 2.38 eV along a, 2.66 eV along b and 2.66 eV along c.", "Up to 9 eV, the mean ε₂, smoothed by 0.1 eV, has peaks of 9.3 at 3.4 eV, 8.1 at 4.4 eV, 6.1 at 6.1 eV and 6.1 at 7.2 eV.", "The mean index rises by 0.3985 from 656 to 486 nm, for an Abbe number of 4.5, which doesn't count, since the crystal absorbs at or near those wavelengths.", "Sunlight (AM1.5G) offers 13.5 mA/cm² above the band gap of 2.05 eV, of which a film 500 nm thick on a mirror, with no reflection at its front, absorbs 6.4 by direct transitions. With only the radiative loss of a perfect absorber with that gap, a film's efficiency would be 10.3%. With so indirect a gap a real film also absorbs with a phonon's help, as silicon does, and could be far more efficient."]}, "run_times": {"this_property": ["HSE06 single point with band energies (9 atoms, 36 k-points, bands at 4 k-points): 22 s on 32 vCPUs (Intel Xeon).", "r²SCAN+rVV10 single point with independent-particle optics, 2 runs (9 atoms, 75 k-points): 2.2 min (1 k-point for the optics, 25 empty bands) and 17 min (62 empty bands, k·p interpolation between the k-points) on 4 vCPUs (Intel Xeon).", "Together these used 89 vCPU-minutes."]}}